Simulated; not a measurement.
{"formula": "ScRh", "space_group": "Pm-3m", "property": "plasma frequency and Fermi velocity", "method": {"name": "r²SCAN", "program": "The DFT code and BoltzTraP2 26.3.1", "known_error": "In our tests on 28 metals, its plasma frequencies missed the measured ones by 13% in the median and were mostly too high, most of all in the magnets Fe and FeSn, at 1.7 and 2.6 times the measured."}, "notes": ["BoltzTraP2 interpolated the bands from 506 irreducible k-points. The sums over the Fermi surface are at 300 K, without spin–orbit coupling. The plasma frequency is Drude's, unscreened. All electrons are taken to have one mean free path λ, which isn't calculated. Correlations that make electrons heavier are left out."], "values": {"plasma_frequency_eV": 4.55, "rms_fermi_velocity_1e5_m_per_s": 6.99, "resistivity_times_mean_free_path_1e-16_ohm_m2": 17.4}, "structure": {"cell": {"a": 3.21}, "sites": [["Sc", "1a", 0, 0, 0], ["Rh", "1b", 0.5, 0.5, 0.5]], "relaxed_in": "r²SCAN", "starting_structure": "a measured one from the Crystallography Open Database"}, "ground_state": {"method": "r²SCAN", "program": "dft", "energy_above_hull_meV_per_atom": 0, "magnetic_order": "none"}, "run_times": {"this_property": ["r²SCAN single point with band energies, 5 runs (2 atoms, 1,372 k-points): from 3 s (bands at 506 k-points) to 5 s (bands at 320 k-points) on 4 vCPUs, summing to 21 s.", "BoltzTraP2, band interpolation and Boltzmann transport, 3 runs (2 atoms, 3 bands): from 9 s (91 irreducible k-points) to 10 s (231 irreducible k-points) on 4 vCPUs (Intel Xeon), summing to 28 s.", "Together these used 3.3 vCPU-minutes."]}}